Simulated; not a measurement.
{"formula": "BaTe3", "space_group": "P-42_1m", "property": "point defect", "of": {"defect": "Ba vacancy"}, "method": {"name": "HSE06 supercell at one k-point, with the atoms held where r²SCAN+rVV10 left them after a search in PBEsol, and corrected for its size", "program": "VASP 6.6.1, with our DFT code for the band gap and the permittivities, and pydefect 0.10.1 for the correction", "known_error": "This sort of defect wasn't checked systematically, but donors' levels deeper than 0.1 eV were 0.3 eV from measured ones on average, and anion vacancies' 0.5 eV."}, "notes": ["Charges from +2 to −2 were calculated, in a supercell of 48 atoms whose images lie 11.3 Å apart. There, at one mean-value k-point, away from Γ, VASP relaxed eleven defect structures with PBEsol, and then, with r²SCAN+rVV10, the best at each charge that the defect held. A relaxation stops, often at its first step in the second functional, once it is predicted to gain under 4 meV more in the first or 8 meV in the second, and that gain is counted. One that runs out of steps may have up to 50 meV left. The size correction (after Kumagai and Oba) uses a static permittivity of 20 to 25 by axis.", "The remaining notes are on the crystal's structure and ground state.", "Without spin–orbit coupling, a narrow gap in r²SCAN+rVV10 of a compound of Sb, Te, Hg or Tl can be too wide as well as too narrow."], "caution": "Some of these results are doubtful; see the notes after them.", "structure": {"cell": {"a": 7.967, "c": 4.415}, "sites": [["Ba", "2a", 0, 0, 0], ["Te", "2c", 0, 0.5, 0.1175], ["Te", "4e", 0.2001, 0.7001, 0.4961]], "relaxed_in": "r²SCAN+rVV10", "starting_structure": "a calculated one from the Materials Project"}, "values": {"host_band_gap_eV": 1.5, "stable_charges": null, "transition_levels": [{"charges": "0/-2", "above_valence_band_eV": null, "below_conduction_band_eV": null}]}, "ground_state": {"method": "r²SCAN+rVV10", "program": "our DFT code", "energy_above_hull_meV_per_atom": 0, "magnetic_order": "none"}, "notes_on_the_results": {"notes": ["VASP then ran HSE06 on three of the defect's structures and on the perfect cell, with the atoms held. Those are the states that were stable in r²SCAN or might become so, and the hybrid hasn't tested any other charge. The valence-band top is the perfect cell's highest level, moved by r²SCAN's step from its k-point to the true top, and the gap of 1.5 eV is HSE06's by our DFT code. These values leave out spin–orbit coupling, which narrows the ground state's gap by 0.10 eV.", "A carrier is widely spread in the hybrid. In so small a cell its exchange with itself and the size correction then make its level too deep, so that isn't settled.", "A charge of +1 isn't counted, since its last carriers are probably the band's own, which only so small a cell holds near the defect.", "As the Fermi level rises through the gap, the defect's charge seems to go from +1 to 0, then −2. (+1/0) isn't settled, and came out 0.15 eV above the valence-band top and 1.34 eV below the conduction-band bottom. (0/−2) isn't settled: at a charge of −1, its hole might trap itself in so polar a crystal, and no distortion that would trap it was calculated. The charge of 0 may not be stable at all, since the state at a charge of −1 may lie lower.", "Counting from the valence-band top, the study from r²SCAN+rVV10's energies, in the same gap, has (0/−2) unsettled at 0.14 eV. Not all of that study's levels are settled.", "At a charge of 0, its 12 nearest Te (at first 3.61 to 4.02 Å away) move by under 0.05 Å on average. At a charge of +1, with one unpaired electron and 44% of the atoms' spin on five Te, its 12 nearest Te (at first 3.61 to 4.02 Å away) move about 0.05 Å inwards. At a charge of −2, its 12 nearest Te (at first 3.61 to 4.02 Å away) move by under 0.05 Å on average.", "At a charge of +1 and 0 a carrier has a wide orbital, which in so small a cell gains up to 0.08 eV too much by exchange with itself, so it may be bound that much less.", "These further numbers aren't settled. By HSE06's own states, at +1, 0 and −2, (0/−2) lies 0.25 eV above the valence-band top. The energy of so spread a hole depends on the cell. At its one k-point, the perfect crystal's highest filled level lies 0.08 eV below the valence-band top, and the hole gains up to 0.08 eV by exchange with itself.", "The study in r²SCAN has these doubts, which the hybrid hasn't tested. Two or more of the vacancy's holes can bond the anions around it in many ways, and the search began from few of those. In our tests on cations' vacancies a wider one lowered some states by over 1 eV, and changed the stable charges of 25 of 38, mostly by adding a positive one low in the gap. So at the charges that hold that many holes the energy may be too high, and a stable charge or a level may be missing or wrong."]}, "run_times": {"this_property": ["Our DFT code, r²SCAN single point, 2 runs (8 atoms): 7 s (45 k-points) and 15 s (160 k-points) on 4 vCPUs (AMD EPYC).", "Our DFT code, r²SCAN single point with band energies, 5 runs (8 atoms): from 9 s (45 k-points, bands at 13 k-points) to 17 s (45 k-points, bands at 41 k-points) on 4 vCPUs, summing to 69 s.", "Our DFT code, HSE06 single point with band energies (8 atoms, 54 k-points, bands at 6 k-points): 2.2 min on 16 vCPUs (AMD EPYC).", "Our DFT code, r²SCAN DFPT Γ-point phonons, permittivity and Born charges with their ground state (8 atoms, 80 k-points, further k-points of its own for the field's response): 3.0 min on 4 vCPUs (Intel Xeon 6975P-C).", "pydefect, finite-size charge corrections, 15 runs: 2 to 3 s each on 4 vCPUs, summing to 32 s.", "Its runs, timed or not, include those on the perfect crystal, and the semilocal search for the defect's structures."]}}